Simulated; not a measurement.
{"formula": "La3Pt4Ga2", "space_group": "C2/m", "property": "electric field gradients and quadrupole couplings", "method": {"name": "r²SCAN", "program": "dft", "known_error": "These runs use's own PAW data, which differ from the ground state's."}, "notes": ["The gradients are for atoms at rest. Vzz is the tensor's principal value of largest size. A coupling is the size of eQVzz/h, for the isotope's tabulated quadrupole moment Q (Stone, IAEA, INDC(NDS)-0833, 2021). A site's number counts its element's sites in the structure's order.", "Spin–orbit coupling is left out, which can move the gradients at and beside Pt. In our tests it moved some heavy elements' by next to nothing, and Bi's in Bi₂Se₃ by over half."], "caution": "Some of these results are doubtful; see the notes after them.", "values": {"sites": {"La1": {"Vzz_1e21_V_per_m2": -15.1, "asymmetry": 0.8, "isotope": "139La", "quadrupole_coupling_size_MHz": 75.1, "highest_NQR_line_MHz": 15.0}, "La2": {"Vzz_1e21_V_per_m2": 8.19, "asymmetry": 0.84, "isotope": "139La", "quadrupole_coupling_size_MHz": 40.8, "highest_NQR_line_MHz": 8.08}, "Pt1": {"Vzz_1e21_V_per_m2": 34.1, "asymmetry": 0.59, "Vzz_axis": "at 86° to its shortest bond (to Ga)"}, "Pt2": {"Vzz_1e21_V_per_m2": 23.0, "asymmetry": 0.13, "Vzz_axis": "at 80° to its shortest bond (to Ga)"}, "Ga": {"Vzz_1e21_V_per_m2": 7.99, "asymmetry": 0.13, "isotope": "69Ga", "quadrupole_coupling_size_MHz": 33.0, "highest_NQR_line_MHz": 16.6}}}, "structure": {"cell": {"a": 10.575, "b": 4.37, "c": 8.799, "beta": 99.23}, "sites": [["La", "2a", 0, 0, 0], ["La", "4i", 0.3833, 0, 0.6182], ["Pt", "4i", 0.0899, 0, 0.6382], ["Pt", "4i", 0.283, 0, 0.9117], ["Ga", "4i", 0.3139, 0, 0.2126]], "relaxed_in": "r²SCAN", "starting_structure": "a calculated one from the Alexandria database"}, "ground_state": {"method": "r²SCAN", "program": "dft", "energy_above_hull_meV_per_atom": 64, "magnetic_order": "none"}, "notes_on_the_results": {"notes": ["By Löwdin's projections in the DFT code, Pt1's d orbitals hold 8.99 electrons, and dxy + dx²−y² − (dxz + dyz)/2 − dz² is −0.05, with z along the axis of Vzz; Pt2's d orbitals hold 8.97 electrons, and dxy + dx²−y² − (dxz + dyz)/2 − dz² is −0.08, with z along the axis of Vzz. These counts move charge from anions to cations, so they compare only between sites with like neighbours, and to about 0.03 electron. A positive imbalance makes Vzz more positive, but uneven p orbitals, which aren't counted, often outweigh it.", "The gradient at Pt1 and Pt2 is what is left of large parts that cancel.", "At La1, La2 and Ga, a coarser mesh of k-points may change the gradient by up to a quarter, or by 0.04 × 10²¹ V/m² where it is small.", "We haven't compared a gradient at Pt1 and Pt2 with measurement, so the known error doesn't cover it.", "Where the asymmetry is near 1, Vzz's sign and axis say little.", "The remaining notes are on the crystal's structure and ground state.", "Another structure of this formula, one from Alexandria in space group C2/m too but with its atoms arranged differently, lies 47 meV per atom below the crystal."]}, "run_times": {"this_property": ["r²SCAN single point with electric field gradients (9 atoms, 2,240 k-points): 62 s on 16 vCPUs (Intel Xeon).", "r²SCAN single point with electric field gradients on a coarser k-mesh as a check (9 atoms, 1,080 k-points): 1.9 min on 4 vCPUs (Intel Xeon).", "r²SCAN single point (9 atoms, 480 k-points): 18 s on 16 vCPUs (AMD EPYC).", "Together these used 29 vCPU-minutes."]}}